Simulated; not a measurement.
{"formula": "RhSnTe4", "space_group": "C2/m", "property": "one free layer's structure and bands, and the energy to peel it off the crystal", "method": {"name": "r²SCAN+rVV10", "program": "dft", "known_error": "In our tests its exfoliation energies lay within the wide scatter of measurements for three crystals and 35% under the one measurement for a fourth, and of gapless layers only graphene has been compared, whose work function it put 0.3 eV too low."}, "notes": ["Energies are for each Å² that the layer has in the crystal.", "The layer's values leave out spin–orbit coupling.", "The shortest contact between the crystal's layers is Te–Te.", "The layer was relaxed with about 14 Å of vacuum between its images, keeping its symmetry, and wasn't tested for distortions or unstable vibrations. Its cell is converged to about 0.3% by its stress, with any steps made between relaxations in fixed cells.", "The space group and the ground state are the bulk crystal's, as are the sizes of the errors in the later notes, though their warnings about the method hold for the layer too."], "caution": "Some of these results are doubtful; see the notes after them.", "values": {"exfoliation_energy_meV_per_Å2": 26.9, "exfoliation_energy_meV_per_atom": 126, "exfoliation_energy_from_a_better_stacking_meV_per_Å2": 29.8, "layer_band_gap_eV": 0.0, "layer_states_at_fermi_level_per_eV_per_atom": 0.29, "layer_work_function_eV": 5.24, "layer_magnetic_order": "none", "layer_thickness_between_outermost_nuclei_Å": 3.4, "layer_strain_when_freed_percent": {"least": -4.8, "greatest": -0.4}, "layer_spacing_in_the_crystal_Å": 5.98, "shortest_contact_between_layers_Å": 3.7}, "structure": {"free_layer": {"layer_group_in_its_standard_setting": "p2/m11", "cell": {"a": 3.759, "b": 7.121, "gamma": 90.0}, "columns": ["element", "x", "y", "height_Å"], "atoms": [["Rh", 0.0, 0.0, 0.0], ["Sn", 0.5, 0.5, 0.0], ["Te", 0.0, 0.2866, -1.7], ["Te", 0.5, 0.842, -1.516], ["Te", 0.5, 0.158, 1.516], ["Te", 0.0, 0.7134, 1.7]], "relaxed_in": "r²SCAN+rVV10"}, "bulk_crystal": {"cell": {"a": 12.271, "b": 3.95, "c": 7.148, "beta": 103.07}, "sites": [["Rh", "2a", 0, 0, 0], ["Sn", "2d", 0, 0.5, 0.5], ["Te", "4i", 0.1364, 0, 0.347], ["Te", "4i", 0.3789, 0, 0.1001]], "relaxed_in": "r²SCAN+rVV10", "starting_structure": "a calculated one from the Alexandria database"}}, "ground_state": {"method": "r²SCAN+rVV10", "program": "dft", "energy_above_hull_meV_per_atom": 50, "magnetic_order": "none"}, "notes_on_the_results": {"notes": ["By an estimate from runs of rigid layers, the crystal would gain 2.9 meV/Å² by sliding its layers to another stacking."]}, "run_times": {"this_property": ["r²SCAN+rVV10 single point, 11 runs (6 atoms): from 12 s (112 k-points, spin-polarised, cell with vacuum) to 34 s (1,232 k-points) on 16 vCPUs, summing to 4.0 min.", "r²SCAN+rVV10 single point, 2 runs (6 atoms, cell with vacuum): 23 s (120 k-points) and 25 s (112 k-points) on 4 vCPUs (AMD EPYC).", "r²SCAN+rVV10 relaxation in a fixed cell, 6 runs (6 atoms, 112 k-points, cell with vacuum): from 13 s to 16 s (both of those: 4 steps) on 16 vCPUs (AMD EPYC), summing to 86 s.", "r²SCAN+rVV10 single point with band energies (6 atoms, 120 k-points, bands at 148 k-points, cell with vacuum): 18 s on 16 vCPUs (AMD EPYC).", "Together these used 96 vCPU-minutes."]}}